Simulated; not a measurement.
{"formula": "C8H16Cl3N4S2Sb", "space_group": "P-1", "property": "refractive index and optical absorption", "method": {"name": "r²SCAN+rVV10 by independent particles, moved to HSE06's gap, without excitons, local fields, phonons or spin–orbit coupling", "program": "dft", "known_error": "In our tests on three crystals of molecules or rare-gas atoms the refractive index was 6 to 9% too high, partly because their relaxed cells are denser than the measured ones."}, "notes": ["Local fields, which are strong in a molecule or a molecular ion, would lower the index most along its bonds, and can halve the birefringence. If p, d or f levels of Sb form a band edge, spin–orbit coupling mixes them, which can brighten a weak or forbidden transition, though not one that parity forbids.", "The onsets rest on HSE06's gap, which is too narrow in such crystals, and leave out excitons, which lower a real edge and so take back much of that error, or reverse it. In our two tests, that gap lay 0.3 and 0.4 eV above the measured edge of absorption.", "Coordinates of k are in the reciprocal axes of the conventional cell.", "The remaining notes are on the crystal's structure and ground state.", "In a crystal of molecules, the gap in r²SCAN+rVV10 was typically 35 to 45% narrower than by G₀W₀ in our tests."], "caution": "Some of these results are doubtful; see the notes after them.", "values": {"refractive_index_at_long_wavelengths": 1.85, "electronic_permittivity": 3.41, "refractive_index_at_589_nm": 1.91, "refractive_index_at_589_nm_by_polarisation": {"at 48° from b": 1.85, "at 39° from c": 1.93, "at 27° from a": 1.95}, "birefringence_at_long_wavelengths": 0.088, "birefringence_at_589_nm": 0.108, "abbe_number": 17, "onset_of_direct_absorption_at_1_per_μm_eV": 3.91, "onset_above_band_gap_eV": 0.1, "onset_of_direct_absorption_at_10_per_μm_eV": 3.94, "direct_absorption_at_589_nm_per_μm": 0, "efficiency_of_an_ideal_solar_cell_0.5_μm_thick_by_direct_absorption_percent": 0.1}, "structure": {"cell": {"a": 7.4, "b": 10.224, "c": 11.839, "alpha": 72.31, "beta": 84.71, "gamma": 73.73}, "sites": [["N", "2i", 0.04, 0.1881, 0.4709], ["N", "2i", 0.2359, 0.2815, 0.964], ["N", "2i", 0.3457, 0.1915, 0.4885], ["N", "2i", 0.4435, 0.2325, 0.8159], ["H", "2i", 0.0569, 0.5919, 0.6077], ["H", "2i", 0.0665, 0.8571, 0.4929], ["H", "2i", 0.0952, 0.703, 0.6886], ["H", "2i", 0.1411, 0.5001, 0.8786], ["H", "2i", 0.1328, 0.2514, 0.0209], ["H", "2i", 0.1667, 0.4187, 0.2277], ["H", "2i", 0.2375, 0.2294, 0.2613], ["H", "2i", 0.234, 0.4545, 0.0214], ["H", "2i", 0.3015, 0.411, 0.4092], ["H", "2i", 0.3783, 0.6385, 0.2546], ["H", "2i", 0.3822, 0.4422, 0.7058], ["H", "2i", 0.451, 0.5446, 0.8553], ["H", "2i", 0.4657, 0.1491, 0.5379], ["H", "2i", 0.4764, 0.2987, 0.3421], ["H", "2i", 0.4446, 0.6278, 0.0507], ["H", "2i", 0.4872, 0.8387, 0.2285], ["Sb", "2i", 0.0149, 0.0602, 0.8029], ["C", "2i", 0.0051, 0.3111, 0.3659], ["C", "2i", 0.1892, 0.3187, 0.2989], ["C", "2i", 0.2024, 0.1359, 0.526], ["C", "2i", 0.2534, 0.426, 0.9386], ["C", "2i", 0.3249, 0.1947, 0.9017], ["C", "2i", 0.3366, 0.3127, 0.383], ["C", "2i", 0.4453, 0.4338, 0.8836], ["C", "2i", 0.4773, 0.3733, 0.7788], ["S", "2i", 0.2386, 0.9829, 0.6482], ["S", "2i", 0.2922, 0.0241, 0.9373], ["Cl", "2i", 0.0075, 0.3208, 0.7041], ["Cl", "2i", 0.135, 0.778, 0.8939], ["Cl", "2i", 0.2814, 0.9181, 0.3543]], "relaxed_in": "r²SCAN+rVV10", "starting_structure": "a measured one from the Crystallography Open Database"}, "ground_state": {"method": "r²SCAN+rVV10", "program": "dft", "energy_above_hull_meV_per_atom": 176, "magnetic_order": "none"}, "notes_on_the_results": {"notes": ["Every transition is moved up by 0.68 eV, which makes the least direct gap 3.91 eV, as in HSE06. The band gap in HSE06 is 3.80 eV, and without phonons nothing is absorbed between the two.", "The transition across r²SCAN+rVV10's least direct gap, at a point near k = (−0.15, 0.28, 0.4), is weak: its Kane energy 2|p|²/m is 0.77 eV, as a mean over polarisations. The first transition at that point whose mean Kane energy is 1 eV or more lies 0.78 eV higher. But absorption is strong just above that gap, so the transition across the least direct gap doesn't describe the edge.", "The polarisations' onsets lie close together: their spread, from where one reaches 1 per μm to where all do, is 0.07 eV.", "Up to 11 eV, the mean ε₂, smoothed by 0.1 eV, has peaks of 2.8 at 4.2 eV and 4.1 at 6.3 eV.", "Spin–orbit coupling, which is left out, narrows the least direct gap by 0.11 eV, and may move the onsets by as much."]}, "run_times": {"this_property": ["HSE06 single point with band energies (68 atoms, 8 k-points, bands at 7 k-points): 63 s on 32 vCPUs (Intel Xeon).", "r²SCAN+rVV10 single point with independent-particle optics (68 atoms, 24 k-points, 12-point k-mesh for the optics, 300 bands, k·p interpolation between the k-points): 35 s on 16 vCPUs (AMD EPYC).", "r²SCAN+rVV10 single point with independent-particle optics (68 atoms, 24 k-points, 1 k-point for the optics, 101 empty bands): 28 s on 16 vCPUs (AMD EPYC).", "Together these used 50 vCPU-minutes."]}}